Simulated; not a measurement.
{"formula": "Cs3NaU3Se8", "space_group": "R-3m", "property": "magnetic ground state among collinear orders", "method": {"name": "r²SCAN+rVV10", "program": "dft", "known_error": "On compounds of Ce, Yb and the actinides in our tests, it told rightly whether a magnet has a net moment or is an antiferromagnet in 29 of 41, and gave moments to 30 of 43 that have no magnetic order. Its competing phases and elements may have used any of our builds. Put on one zero, their energies agreed within 0.13 meV per atom in nine of ten, but about one magnetic run in fifty ended in another state."}, "notes": ["The moments are spins alone, and a site's is that within a sphere whose radius is about 0.4 of its atom's shortest bond.", "A label such as Se1 counts that element's sites, in the structure's order.", "The values with spin–orbit coupling rest on a further run, with no atom moved and the spins started along c. All the others leave it out. A small change in an actinide's spin doesn't show that the coupling matters little.", "A partly filled 5f shell has several states in r²SCAN, and a calculation can end in one that is up to 0.1 eV per atom above the lowest, with another gap and another ranking of the magnetic orders.", "The moments on uranium are the spins alone, without the orbital moment, which opposes the spin and is usually as large or larger. The real moments on uranium, and their order, may be quite different, or they may vanish.", "r²SCAN puts the filled 5f levels of uranium too high and the empty ones too low, so the real gap may be much wider than r²SCAN's."], "caution": "Some of these results are doubtful; see the notes after them.", "structure": {"cell": {"a": 8.464, "c": 24.908}, "sites": [["Cs", "9d", 0.5, 0, 0.5], ["Na", "3a", 0, 0, 0], ["U", "9e", 0.5, 0, 0], ["Se", "6c", 0, 0, 0.2706], ["Se", "18h", 0.1558, 0.8442, 0.6051]], "relaxed_in": "r²SCAN+rVV10", "starting_structure": "a calculated one from the Alexandria database"}, "values": {"magnetic_order": "ferromagnetic", "kind_of_order_is_decided_in_this_method": false, "net_moment_μB_per_formula_unit": 6.0, "magnetisation_T": 0.14, "site_moments_μB": {"U": 2.02, "Se1": -0.05, "Se2": -0.08}, "with_spin_orbit": {"sizes_of_spin_moments_μB": {"U": 1.88}, "net_spin_moment_μB_per_formula_unit": 5.68}, "without_it_on_the_same_k_points": {"sizes_of_spin_moments_μB": {"U": 2.02}, "net_spin_moment_μB_per_formula_unit": 6.0}}, "ground_state": {"method": "r²SCAN+rVV10", "program": "dft", "energy_above_hull_meV_per_atom": 17}, "notes_on_the_results": {"notes": ["By their coarse meshes of k-points, the list's energies can be several meV off.", "The magnetic order is undecided, since the lowest states are too close to rank with confidence. One of them has opposed spins and no net moment, and the values are for another.", "No state is clearly lower than this one, of those found from seven collinear starts. The list's distances and energies, per U, are from rougher runs with fewer k-points, on the structure relaxed from parallel spins. With the full k-points, and relaxed only where that promised a gain, the best other state lies 0.1 meV per U lower. That is so slight that parallel spins are shown by convention. The list leaves out further states, from +37 up."]}}